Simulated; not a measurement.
{"formula": "Zr3MnGa3", "space_group": "C2/m", "property": "relaxed structure and formation energy", "method": {"name": "r²SCAN", "program": "dft", "known_error": "On magnetic metals in our tests, it missed measured formation enthalpies by 0.08 eV per atom and volumes by 2% on average. Its competing phases and elements may have used any of our builds. Put on one zero, their energies agreed within 0.13 meV per atom in nine of ten, but about one magnetic run in fifty ended in another state."}, "notes": ["A learned potential took the relaxation's first steps, and DFT finished it. No distortion of lower symmetry was looked for, except any that an order of spins or orbitals brings, so the crystal may be unstable against one.", "The hull is built from a list of measured and predicted phases of these elements, in the same method. Most of those were relaxed by a learned potential and then loosely by DFT, which in a few left the potential's cell as it was.", "In our tests the cohesive energies of 22 transition metals missed by 0.4 eV per atom on average, and a compound carries its elements' errors in proportion.", "The states at the Fermi level are averaged over about 0.1 eV.", "A label such as Zr1 counts that element's sites, in the structure's order.", "The formation energy is relative to ω-Zr (lower in r²SCAN than its usual form), antiferromagnetic δ-Mn (lower in r²SCAN than its usual form) and α-Ga.", "Our list of phases has no other structure of this formula, so none was compared.", "r²SCAN can give a metal moments that are too large, or that the real one lacks, and can choose the wrong order."], "structure": {"cell": {"a": 10.358, "b": 4.007, "c": 13.292, "beta": 109.65}, "sites": [["Zr", "4i", 0.0145, 0, 0.3733], ["Zr", "4i", 0.1072, 0, 0.923], ["Zr", "4i", 0.2409, 0, 0.2279], ["Mn", "4i", 0.2639, 0, 0.5986], ["Ga", "4i", 0.3751, 0, 0.4534], ["Ga", "4i", 0.3833, 0, 0.9254], ["Ga", "4i", 0.474, 0, 0.7708]], "relaxed_in": "r²SCAN", "before_relaxation": {"source": "a calculated one from the Alexandria database", "space_group": "C2/m", "cell": {"a": 10.286, "b": 3.991, "c": 13.394, "beta": 109.15}, "sites": [["Zr", "4i", 0.0191, 0, 0.3762], ["Zr", "4i", 0.1092, 0, 0.9243], ["Zr", "4i", 0.2393, 0, 0.2306], ["Mn", "4i", 0.2664, 0, 0.6084], ["Ga", "4i", 0.3688, 0, 0.4574], ["Ga", "4i", 0.3832, 0, 0.9246], ["Ga", "4i", 0.4794, 0, 0.7715]]}}, "values": {"formation_energy_eV_per_atom": -0.596, "energy_above_hull_meV_per_atom": 25, "cohesive_energy_eV_per_atom": 4.71, "band_gap_eV": 0.0, "states_at_fermi_level_per_eV_per_atom": 0.47, "unenhanced_sommerfeld_coefficient_mJ_per_K2_per_mol_of_atoms": 1.1, "density_g_per_cm3": 6.88, "volume_Å3_per_atom": 18.55, "magnetic_order": "antiferromagnetic", "kind_of_order_is_decided_in_this_method": true, "net_moment_μB_per_formula_unit": 0.0, "dimensions_of_bonding": 3, "is_polar": false, "nearest_neighbours_Å": {"Mn–Ga": 2.43, "Ga–Ga": 2.46, "Zr–Ga": 2.8}, "neighbours": {"Zr1": "6 Ga (2 at 2.80, 2 at 2.87 and 2 at 2.98 Å), 4 Mn (2 at 2.97, 1 at 3.03 and 1 at 3.23 Å) and 5 Zr (3 at 3.48, 1 at 3.50 and 1 at 3.71 Å) [1 more Ga at 3.52 Å]", "Zr2": "7 Ga (2 at 2.82, 3 at 2.85 and 2 at 3.07 Å) and 8 Zr at 3.49 to 3.82 Å", "Zr3": "6 Ga at 2.84 to 3.00 Å, 2 Mn at 3.07 Å and 6 Zr at 3.48 to 3.55 Å", "Mn": "4 Ga (2 at 2.43, 1 at 2.56 and 1 at 2.57 Å), 6 Zr at 2.97 to 3.23 Å and 2 Mn at 3.23 Å", "Ga1": "3 Mn (2 at 2.43 and 1 at 2.56 Å), 1 Ga at 2.46 Å and 5 Zr (1 at 2.85, 2 at 2.87 and 2 at 2.98 Å)", "Ga2": "2 Ga at 2.53 and 2.56 Å (97° apart) and 7 Zr at 2.82 to 3.07 Å", "Ga3": "1 Ga at 2.53 Å, 1 Mn at 2.57 Å and 7 Zr at 2.80 to 3.00 Å"}, "lowest_mixture_of_other_formulas": [{"formula": "ZrGa", "space_group": "I4_1/amd", "share_of_atoms": 0.857, "formation_energy_eV_per_atom": -0.724, "structure_is_from": "the Materials Project"}, {"formula": "Mn", "share_of_atoms": 0.143}], "energy_above_that_mixture_meV_per_atom": 25}, "run_times": {"relaxation_and_ground_state": ["The learned potential PET-OMat, first guess at the structure, which DFT may not use (14 atoms): 11 s on 4 vCPUs (AMD EPYC).", "r²SCAN single point (14 atoms, 36 k-points, spin-polarised): 41 s on 4 vCPUs (Intel Xeon).", "r²SCAN single point, 16 runs (spin-polarised): from 11 s (14 atoms, 144 k-points, light settings) to 90 s (14 atoms, 400 k-points) on 16 vCPUs, summing to 11 min.", "r²SCAN relaxation, 2 runs (14 atoms, 144 k-points, spin-polarised): 24 s (6 steps) and 63 s (5 steps) on 16 vCPUs.", "r²SCAN single point with band energies (14 atoms, 400 k-points, bands at 253 k-points, spin-polarised): 3.5 min on 16 vCPUs (Intel Xeon).", "Together these used 4.4 vCPU-hours."]}}